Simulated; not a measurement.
{"formula": "Ag2BiV3S6", "space_group": "P-62m", "property": "relaxed structure and formation energy", "method": {"name": "r²SCAN", "program": "dft", "known_error": "On magnetic metals in our tests, it missed measured formation enthalpies by 0.08 eV per atom and volumes by 2% on average. Its competing phases and elements may have used any of our builds. Put on one zero, their energies agreed within 0.13 meV per atom in nine of ten, but about one magnetic run in fifty ended in another state."}, "notes": ["A learned potential took the relaxation's first steps, and DFT finished it. No distortion of lower symmetry was looked for, except any that an order of spins or orbitals brings, so the crystal may be unstable against one.", "The values with spin–orbit coupling rest on a further run, with no atom moved and the spins started along c. All the others leave it out.", "The hull is built from a list of measured and predicted phases of these elements, in the same method. Most of those were relaxed by a learned potential and then loosely by DFT, which in a few left the potential's cell as it was.", "In our tests the cohesive energies of 22 transition metals missed by 0.4 eV per atom on average, and a compound carries its elements' errors in proportion.", "Without spin–orbit coupling, which lowers free atoms of Tl, Pb, Bi and Po, the cohesive energy is too high.", "The states at the Fermi level are averaged over about 0.1 eV.", "A label such as S1 counts that element's sites, in the structure's order.", "Our list of phases has no other structure of this formula, so none was compared.", "Without a U, r²SCAN can turn an insulating sulfide or selenide with moments into a metal, as r²SCAN did GaV₄S₈ in our tests, though most such metals had no gap in HSE06 either.", "r²SCAN can give a metal moments that are too large, or that the real one lacks, and can choose the wrong order."], "caution": "Some of these results are doubtful; see the notes after them.", "structure": {"cell": {"a": 5.518, "c": 8.306}, "sites": [["Ag", "2c", "1/3", "2/3", 0], ["Bi", "1a", 0, 0, 0], ["V", "3g", 0.3409, 0, 0.5], ["S", "2e", 0, 0, 0.331], ["S", "4h", "1/3", "2/3", 0.322]], "relaxed_in": "r²SCAN", "before_relaxation": {"source": "a calculated one, made by putting other elements into a structure from the Materials Project or the Crystallography Open Database and relaxing it with the learned potential PET-OMat", "space_group": "P-62m", "cell": {"a": 5.509, "c": 8.295}, "sites": [["Ag", "2c", "1/3", "2/3", 0], ["Bi", "1a", 0, 0, 0], ["V", "3g", 0.3406, 0, 0.5], ["S", "2e", 0, 0, 0.331], ["S", "4h", "1/3", "2/3", 0.3203]]}}, "values": {"formation_energy_eV_per_atom": -0.795, "energy_above_hull_meV_per_atom": 72, "cohesive_energy_eV_per_atom": 4.11, "band_gap_eV": 0.0, "states_at_fermi_level_per_eV_per_atom": 0.4, "unenhanced_sommerfeld_coefficient_mJ_per_K2_per_mol_of_atoms": 0.93, "density_g_per_cm3": 5.84, "volume_Å3_per_atom": 18.25, "magnetic_order": "antiferromagnetic", "kind_of_order_is_decided_in_this_method": true, "net_moment_μB_per_formula_unit": 0.0, "formation_energy_with_spin_orbit_eV_per_atom": -0.793, "band_gap_with_spin_orbit_eV": 0.0, "states_at_fermi_level_with_spin_orbit_per_eV_per_atom": 0.42, "dimensions_of_bonding": 3, "is_polar": false, "nearest_neighbours_Å": {"V–S": 2.34, "Ag–S": 2.67, "Bi–S": 2.75}, "neighbours": {"Ag": "2 S at 2.67 Å (180° apart), 3 Ag at 3.19 Å and 3 Bi at 3.19 Å", "Bi": "2 S at 2.75 Å (180° apart) and 6 Ag at 3.19 Å", "V": "6 S (4 at 2.34 and 2 at 2.35 Å) and 6 V (4 at 3.15 and 2 at 3.26 Å) [VS₆ trigonal prism]", "S1": "3 V at 2.35 Å and 1 Bi at 2.75 Å", "S2": "3 V at 2.34 Å and 1 Ag at 2.67 Å"}, "lowest_mixture_of_other_formulas": [{"formula": "V3S4", "space_group": "C2/m", "share_of_atoms": 0.583, "formation_energy_eV_per_atom": -1.304, "structure_is_from": "the Materials Project"}, {"formula": "AgBiS2", "space_group": "P3_121", "share_of_atoms": 0.333, "formation_energy_eV_per_atom": -0.32, "structure_is_from": "our own calculations"}, {"formula": "Ag", "share_of_atoms": 0.083}], "energy_above_that_mixture_meV_per_atom": 72}, "notes_on_the_results": {"notes": ["Through its 6 S, V shares edges with 6 V. That count leaves out Ag and Bi.", "The formation energy is relative to fcc Ag, rhombohedral Bi, bcc V and orthorhombic S₈.", "In its magnetic order, a distortion shifts atoms by up to 0.07 Å, which is averaged out in the structure that is given."]}, "run_times": {"relaxation_and_ground_state": ["r²SCAN single point, 5 runs (12 atoms): from 11 s (245 k-points, light settings) to 27 s (240 k-points, spin-polarised, light settings) on 4 vCPUs (AMD EPYC), summing to 1.8 min.", "r²SCAN single point, 11 runs (spin-polarised): from 17 s (12 atoms, 245 k-points, light settings) to 1.9 min (24 atoms, 300 k-points) on 16 vCPUs (AMD EPYC), summing to 7.8 min.", "r²SCAN relaxation, 4 runs (spin-polarised, 6 steps): from 20 s (12 atoms, 245 k-points) to 51 s (24 atoms, 90 k-points) on 16 vCPUs (AMD EPYC), summing to 2.5 min.", "r²SCAN single point with band energies (24 atoms, 300 k-points, bands at 168 k-points, spin-polarised): 3.4 min on 16 vCPUs (AMD EPYC).", "r²SCAN single point with density of states (24 atoms, 54 k-points, 432-point k-mesh for the density of states, spin-polarised): 80 s on 16 vCPUs (AMD EPYC).", "r²SCAN+SOC single point with density of states (24 atoms, 54 k-points, 432-point k-mesh for the density of states): 2.7 min on 16 vCPUs (AMD EPYC).", "Together these used 4.8 vCPU-hours."]}}